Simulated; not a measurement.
{"formula": "Ag3Bi3ZrSe8", "space_group": "R-3m", "property": "dielectric response", "method": {"name": "r²SCAN perturbation theory for the field, and r²SCAN+rVV10 finite displacements for the vibrations, at 0 K", "program": "dft", "known_error": "In our tests of r²SCAN on salts of Pb or Bi, without spin–orbit coupling, the electronic permittivity was typically 26% too low where it was over 10 (6 crystals)."}, "notes": ["The indices and the reflectance, at normal incidence, hold well below the gap and above the vibrations, and the polarisability is by Clausius and Mossotti's relation. A single permittivity is a mean over directions, and the single index and the reflectance follow from the mean electronic permittivity. The principal indices are listed lowest first, and the birefringence is their spread.", "Tensors have x along a and y in the plane of a and b, and a Born tensor is that of the atom at its site's listed position, with a row for each direction of the field. An element's sites are numbered in the structure's order.", "The listed frequencies are harmonic, at Γ and transverse, with each degenerate set given once, and a negative one is imaginary. Stability away from Γ wasn't calculated.", "The remaining notes are on the crystal's structure and ground state.", "r²SCAN+rVV10 puts Cu's and Ag's filled d levels too high, so such a compound's gap is typically 0.6 to 1.1 eV too narrow, and can close.", "With spin–orbit coupling a gap in r²SCAN+rVV10 is usually too narrow, so it needn't be nearer the real one than the gap without."], "caution": "Some of these results are doubtful; see the notes after them.", "structure": {"cell": {"a": 8.234, "c": 19.555}, "sites": [["Ag", "9d", 0.5, 0, 0.5], ["Bi", "9e", 0.5, 0, 0], ["Zr", "3a", 0, 0, 0], ["Se", "6c", 0, 0, 0.2441], ["Se", "18h", 0.156, 0.844, 0.0812]], "relaxed_in": "r²SCAN+rVV10", "starting_structure": "a calculated one from the Alexandria database"}, "values": {"static_permittivity": null, "electronic_permittivity": 16.5, "ionic_permittivity": null, "refractive_index": 4.06, "principal_refractive_indices": [3.504, 4.313, 4.313], "birefringence": 0.809, "reflectance_below_the_gap": 0.366, "electronic_polarisability_Å3_per_formula_unit": 76.5, "static_permittivity_tensor": null, "electronic_permittivity_tensor": [[18.6, 0, 0], [0, 18.6, 0], [0, 0, 12.3]], "born_charges_e": [{"site": "Ag", "mean": 2.02, "tensor": [[1.96, 0, 0], [0, 1.76, 0.17], [0, 0.11, 2.34]]}, {"site": "Bi", "mean": 5.62, "tensor": [[8.05, 0, 0], [0, 6.14, 0.69], [0, 0.62, 2.67]]}, {"site": "Zr", "mean": 5.47, "tensor": [[7.23, 0, 0], [0, 7.23, 0], [0, 0, 1.96]]}, {"site": "Se1", "mean": -3.77, "tensor": [[-4.2, 0, 0], [0, -4.2, 0], [0, 0, -2.91]]}, {"site": "Se2", "mean": -3.47, "tensor": [[-4.4, 0.21, 0.25], [0.21, -4.16, -0.14], [0.45, -0.26, -1.86]]}], "infrared_active_frequencies_cm-1": [-22, 14, 46, 52, 59, 63, 68, 80, 83, 100, 101, 112, 129, 139, 148, 183, 185], "permittivity_that_each_adds": null, "other_optical_frequencies_cm-1": [33, 60, 103, 123, 126, 126, 129, 138, 162, 163, 172], "highest_polar_longitudinal_frequency_cm-1": 194}, "ground_state": {"method": "r²SCAN+rVV10", "program": "dft", "energy_above_hull_meV_per_atom": 25, "magnetic_order": "none"}, "notes_on_the_results": {"notes": ["The least direct gap is only 1.16 eV in r²SCAN+rVV10, whose gaps are usually too narrow, and spin–orbit coupling is left out, so the electronic permittivity and the figures that follow from it may be far off.", "The static permittivity is too unsure to count as a result. A vibration at Γ is imaginary, at 22i cm⁻¹, so in r²SCAN+rVV10 the crystal would distort, unless zero-point motion or heat holds it. The ions' response holds only at a minimum. Moving the atoms along the vibration at 22i cm⁻¹ would lower the space group to R3m. From the electrons and the real vibrations alone, the static permittivity would be 107 in the plane of a and b and 19.6 along c, with a mean of 77.6. That leaves out a polar vibration that came out imaginary or at zero, so a real crystal's value may be far higher for a field along that vibration's dipole.", "The lowest optical vibration's kinetic energy is 48% Zr, 32% Se and 15% Bi, and the highest one's 43% Se, 41% Zr and 16% Bi.", "By site, the lowest vibration's kinetic energy is 48% Zr, 32% Se2 and 15% Bi.", "The structure's symmetry forbids piezoelectricity."]}, "run_times": {"this_property": ["r²SCAN+rVV10 finite-difference Γ-point phonons with their ground state, 2 runs (15 atoms): 3.4 min (4×4×4 k-mesh) and 12 min (6×6×6 k-mesh) on 16 vCPUs (Intel Xeon).", "r²SCAN DFPT permittivity and Born charges with their ground state (15 atoms, 4×4×4 k-mesh, 6×6×6 k-mesh for the density and further k-points of its own for the field's response): 7.4 min on 16 vCPUs (Intel Xeon).", "Together these used 6.2 vCPU-hours."]}}